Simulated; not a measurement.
{"formula": "GaS", "space_group": "P6_3/mmc", "property": "the elastic constants, and the bulk, shear and Young's moduli", "method": {"name": "small strains, starting from the crystal as relaxed in OFR2", "program": "VASP 6.6.1", "run_in": "OFR2", "as_run": ["VASP strained the relaxed crystal, in OFR2."], "by_quantity": ["bulk modulus: OFR2, Hill's mean"], "in_general": "The cell is strained slightly along each independent direction, its atoms are relaxed, and the elastic constants are read from the stresses, in the ground state's own method and magnetic order. The moduli are Hill's means for a dense polycrystal at 0 K. They say how a perfect crystal gives at first, and nothing of when it yields or breaks. Our DFT code, VASP or ABINIT gives the forces and stresses, and our own scripts fit the constants to them. Outside our DFT code they also relax the atoms, and they correct VASP's stress for its cutoff."}, "notes": ["VASP strained the relaxed crystal, in OFR2."], "caution": "Some of these results are doubtful; see the notes after them.", "values": {"bulk_modulus_in_GPa": 26, "shear_modulus_in_GPa": 18, "Young's_modulus_in_GPa": 43}, "structure": {"cell": {"a": 3.574, "c": 15.896}, "sites": [["Ga", "4f", "1/3", "2/3", 0.1736], ["S", "4f", "1/3", "2/3", 0.6053]], "relaxed_in": "OFR2", "starting_structure": "a measured one from the Crystallography Open Database"}, "notes_on_the_results": {"notes": ["Elastic constants in GPa (atoms relaxed under strains of about 1%, x along a and y in the plane of a and b): C₁₁ = 115, C₁₂ = 29.5, C₁₃ = 6.0, C₃₃ = 16.5, C₄₄ = 6.1.", "A polycrystal, by Hill's mean: bulk modulus 25.8 GPa, shear modulus 17.7 GPa, Young's modulus 43.1 GPa, Poisson's ratio 0.22. The crystal is so anisotropic that the mean is only a rough guide, since Reuss's and Voigt's bounds put the bulk modulus between 15.0 and 36.6 GPa and the shear modulus between 10.6 and 24.7 GPa."]}, "run_times": {"this_calculation": ["The learned potential PET-OMat, finite-difference Hessian to precondition DFT's relaxation, 5 runs (8 atoms): 9 to 10 s each on 4 vCPUs (AMD EPYC), summing to 49 s.", "VASP, OFR2 relaxation in a fixed cell for the elastic constants, 5 runs (8 atoms, 128 k-points): from 58 s (2 steps) to 3.9 min (3 steps) on 16 vCPUs, summing to 12 min.", "Together these used 3.2 vCPU-hours."]}}